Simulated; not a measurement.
{"material": "amorphous Ga₂O₃", "defect": "S in place of O", "method": "These results are calculated by density functional theory, in the hybrid HSE06 unless a key names another functional. The film is modelled by 6 periodic cells, with no surface, which were chosen from 8 for a low energy and a wide gap. First the learned potential PET-MAD-S 1.6 quenched them from the melt at about 50 K/ps, with springs to keep hot anions from pairing. r²SCAN then aged each by keeping whichever of over 100 local disturbances lowered it, and r²SCAN+rVV10 relaxed it to zero stress. Plain r²SCAN then relaxed its atoms once more. Each site is a random O atom of a cell. The film only relaxes about the defect, and isn't melted or annealed with it, so an impurity that was there during growth may be bonded otherwise. Our plane-wave PAW DFT code relaxed each charge at fixed volume and spin, first in r²SCAN (500 eV) from distorted starts and from the neighbouring charges' structures, and then in HSE06 (450 eV) from the best of those, at the k-point (¼, ¼, ¼), with Γ too for the band edges. Spin–orbit coupling and zero-point motion are left out. Charged cells have Kumagai and Oba's correction, and vertical levels that of Gake et al., both in our own code, with the film's dielectric constants from perturbation theory in r²SCAN, at Γ in one to three of its cells.", "known_error": "In our tests, mostly on vacancies, H and main-group guests in oxides and nitrides, a site's thermodynamic level in HSE06 moved by 0.05 eV in VASP at the same structures (root mean square), by 0.2 in a cell four times as large, and by 0.2 with 60% more starts, which moved a mean of six sites by 0.1. Most hardly moved, and a few by 1 eV or more. Those starts moved HSE06's vertical levels by 0.4 eV, and formation energies in both HSE06 and r²SCAN by 0.2, apart from two sites in Si₃N₄. Where we compared them, HSE06's gaps of such cells lay from about 1.5 eV under measured ones (SiO₂ and AlN) to about 1 over (Nb₂O₅), so whether a level near an edge is in a real film's gap isn't settled.", "check_against_measurements": "In HSE06, eleven vertical levels in amorphous oxides were 0.9 eV from measured absorption, photoemission and detrapping energies (root mean square), which misses our bar of 0.6, though an absorption also has the attraction that these leave out. The error in a change was 1.2 eV, against 2.1 for predicting none. HSE06's thermodynamic levels in two silicate glasses failed against redox potentials in melts: under 80% of pairs were in order, and changes were worse than predicting none. A melt compensates each charge and these cells don't, and the errors follow the defect's charge, by about 1 eV for each unit.", "definitions": "A level is the Fermi level at which two relaxed charges are equal in energy, whatever barrier lies between them. A vertical level keeps the atoms of its first charge, and has no attraction between electron and hole. Each method's edges are its own highest filled and lowest empty levels of the same cell with nothing added. They can be tail states, and they and the film's own traps can lie on the miscoordinated atoms that a fast quench leaves. U is the level at which a charge gains an electron less that at which it loses one. It is given only at sites where every carrier is on or beside the defect, so its mean needn't be the difference of the mean levels. A carrier counts as spread if under about half of it lies in a sphere of 15 atoms' volume. So small a cell can't hold a shallow, hydrogen-like state. A state with no unpaired electron is spin-restricted. Each method has its own state of each charge, which is the lowest that it found, except that one with a spread carrier has to be 0.7 eV lower to count, and one with a carrier trapped elsewhere 0.5 eV. Charges that weren't tried can be lower, as the film itself can trap further carriers. A bond is any contact within 0.45 Å of the covalent radii's sum that no third atom bridges at over 80°. Formation energies have the Fermi level at the method's own valence edge, and exchange atoms with orthorhombic S₈ and O₂ molecules. They leave out what the glass itself gained, where undoing the defect shows a gain. An atom's spin or share is that in its Voronoi cell.", "charges_tried": ["+2", "+1", "0", "−1"], "site": "3 of 6", "place_angstrom": [8.78, 10.36, 9.31], "bonds_of_the_O_that_was_there_in_r2scan": "Ga at 1.84, Ga at 1.90, Ga at 1.90 Å", "the_host_cells_atoms_by_number_of_bonds_in_r2scan": {"Ga": {"4": 22, "5": 18, "6": 2}, "O": {"2": 3, "3": 56, "4": 4}}, "structure_before_relaxing_made_from_the_r2scan_host": {"lattice_angstrom": [[10.806, -0.07, -0.035], [-0.07, 10.583, -0.112], [-0.035, -0.112, 10.745]], "positions_angstrom": {"Ga1": [9.25, 9.66, 7.67], "Ga2": [9.23, 6.94, 7.1], "Ga3": [9.33, 4.71, 9.43], "Ga4": [7.07, 9.95, 10.01], "Ga5": [5.19, 6.93, 9.35], "Ga6": [2.98, 9.05, 2.95], "Ga7": [3.52, 6.32, 3.69], "Ga8": [4.7, 2.98, 5.58], "Ga9": [5.3, 7.41, 1.64], "Ga10": [4.58, 8.32, 5.96], "Ga11": [6.98, 2.64, 0.25], "Ga12": [6.96, 1.22, 7.16], "Ga13": [1.47, 4.55, 2.58], "Ga14": [0.19, 9.32, 2.29], "Ga15": [6.44, 6.15, 4.71], "Ga16": [2.56, 6.43, 0.53], "Ga17": [10.35, 1.29, 6.19], "Ga18": [8.07, 5.56, 0.99], "Ga19": [10.37, 1.89, 3.12], "Ga20": [6.03, 4.12, 8.46], "Ga21": [1.74, 10.31, -0.12], "Ga22": [2.32, 7.9, 8.3], "Ga23": [1.24, 3.4, 8.19], "Ga24": [3.61, 5.46, 6.91], "Ga25": [7.68, 8.98, 5.11], "Ga26": [8.5, 3.92, 6.48], "Ga27": [1.06, 5.81, 5.72], "Ga28": [9.66, 6.29, 3.71], "Ga29": [7.96, 0.65, 2.39], "Ga30": [4.7, 3.48, 2.39], "Ga31": [4.65, 10.1, 8.8], "Ga32": [5.39, 0.29, 4.36], "Ga33": [8.11, 8.37, 2.28], "Ga34": [7.47, 3.68, 3.42], "Ga35": [2.36, 1.11, 4.75], "Ga36": [1.15, 9.05, 5.66], "Ga37": [2.24, 0.47, 7.78], "Ga38": [9.81, 0.41, 0.25], "Ga39": [1.0, 3.13, 0.18], "Ga40": [4.85, 0.37, 1.41], "Ga41": [10.54, 7.56, 10.1], "Ga42": [3.93, 2.06, 10.05], "O43": [7.3, 3.02, 7.6], "O44": [4.03, 2.16, 1.29], "O45": [7.8, 7.31, 4.15], "O46": [8.97, 5.25, 7.72], "O47": [2.43, 10.4, 5.97], "O48": [5.88, 9.41, 5.22], "O49": [7.6, 4.71, 5.08], "O50": [1.52, 7.55, 6.65], "O51": [6.42, -0.01, 8.35], "O52": [4.71, 4.01, 7.12], "O53": [0.65, 1.14, 10.65], "O54": [0.64, 2.98, 2.08], "O55": [6.47, 5.82, 8.82], "O56": [2.88, 5.59, 5.24], "O57": [3.67, 0.01, 10.57], "O58": [6.49, 3.72, 1.75], "O59": [2.41, 3.07, 9.69], "O60": [0.94, 1.73, 7.51], "O61": [1.57, 7.26, 9.98], "O62": [0.52, 1.32, 4.57], "O63": [8.13, 8.39, 6.76], "O64": [10.63, 9.95, 6.46], "O65": [3.3, 4.61, 2.74], "O66": [6.13, 0.89, 2.8], "O67": [9.85, 7.72, 2.46], "O68": [3.65, 0.28, 3.68], "O69": [5.66, 8.67, 9.78], "O70": [8.1, 9.8, 3.56], "O71": [9.49, 6.14, 10.61], "O72": [8.54, 1.73, 0.84], "O73": [4.73, 9.13, 1.98], "O74": [5.32, 6.62, 6.1], "O75": [4.41, 6.54, 0.26], "O76": [7.93, 4.1, 10.45], "O77": [6.15, 0.88, 0.12], "O78": [3.61, 6.48, 8.43], "O79": [10.01, 7.96, 8.4], "O80": [10.68, 3.52, 9.43], "O81": [7.88, 9.71, 0.99], "O82": [1.64, 4.89, 7.27], "O83": [8.57, 0.55, 6.6], "O84": [5.33, 6.34, 3.2], "O85": [2.98, 2.71, 5.21], "O86": [10.66, 9.24, 0.26], "O87": [1.43, 5.0, 0.78], "O88": [1.9, 9.82, 1.63], "O89": [10.09, 0.29, 2.22], "O90": [3.86, 1.15, 8.33], "O91": [1.13, 9.03, 3.87], "O92": [0.55, 5.44, 3.86], "O93": [7.11, 7.12, 1.27], "O94": [5.56, 3.56, 4.05], "O95": [5.72, 1.45, 5.79], "O96": [3.53, 8.1, 4.49], "O97": [8.68, 5.05, 2.66], "O98": [2.68, 7.2, 2.23], "O99": [8.57, 2.17, 3.53], "O100": [9.99, 3.09, 6.06], "O101": [3.92, 8.87, 7.59], "O102": [1.69, 9.66, 8.81], "O103": [5.48, 3.07, 9.85], "O104": [10.1, 6.5, 5.55], "S105": [8.78, 10.36, 9.31]}}, "gap_in_hse06_ev": 3.79, "gap_in_r2scan_ev": 2.62, "levels": [{"charges": "+2/+1", "above_valence_edge_in_hse06_ev": 2.86, "below_conduction_edge_in_hse06_ev": 0.93, "above_valence_edge_in_r2scan_ev": 1.72}, {"charges": "+1/0", "above_valence_edge_in_hse06_ev": 0.93, "below_conduction_edge_in_hse06_ev": 2.86, "above_valence_edge_in_r2scan_ev": 0.26}, {"charges": "0/−1", "above_valence_edge_in_hse06_ev": null, "below_conduction_edge_in_hse06_ev": null, "notes_on_hse06": ["Here there is no value, as a carrier is spread over the cell at charge −1."]}, {"charges": "+2/0", "above_valence_edge_in_hse06_ev": 1.9, "below_conduction_edge_in_hse06_ev": 1.89, "above_valence_edge_in_r2scan_ev": 0.99}], "vertical_levels": [{"from_charge": "+1", "to_charge": "0", "above_valence_edge_in_hse06_ev": 2.2, "below_conduction_edge_in_hse06_ev": 1.59}], "u_by_charge_in_hse06_ev": {"+1": -1.93}, "states_in_hse06": [{"charge": "+2", "unpaired_electrons": 0, "carriers": "on or beside the defect", "lowest_of_the_charges_tried_at_fermi_levels": "below 1.90 eV", "formation_energy_in_r2scan_ev": 0.83, "correction_included_in_hse06_ev": 0.71, "bonds_of_the_added_S": "O at 1.70, Ga at 2.31, Ga at 2.41 Å", "new_bonds_between_anions": ["O51–S105 at 1.70 Å"], "unpaired_electrons_tried_in_either_method": [0, 2], "starts": {"HSE06": 1, "r²SCAN": 17}, "largest_force_ev_per_angstrom": 0.021, "relaxed_positions_of_atoms_that_moved_over_0.15_angstrom": {"Ga1": [9.44, 9.7, 7.47], "Ga4": [5.95, 9.56, 11.34], "Ga6": [2.9, 8.93, 2.65], "Ga7": [3.3, 6.26, 3.71], "Ga8": [5.02, 3.06, 5.86], "Ga9": [5.23, 7.07, 1.63], "Ga10": [4.41, 8.29, 5.84], "Ga11": [6.85, 2.65, 0.49], "Ga12": [7.4, 1.52, 7.33], "Ga14": [0.05, 9.22, 2.17], "Ga15": [6.25, 5.86, 4.72], "Ga16": [2.44, 6.39, 0.41], "Ga17": [10.67, 1.42, 6.2], "Ga20": [6.16, 4.21, 8.65], "Ga21": [1.62, 10.5, -0.18], "Ga25": [7.34, 8.88, 5.15], "Ga26": [8.76, 4.08, 6.5], "Ga28": [9.86, 6.23, 3.7], "Ga29": [7.84, 0.63, 2.74], "Ga30": [4.83, 3.99, 2.68], "Ga31": [5.02, 10.06, 8.54], "Ga32": [5.31, 0.61, 4.69], "Ga33": [7.95, 8.27, 2.56], "Ga34": [7.88, 3.75, 3.42], "Ga35": [2.43, 0.92, 4.53], "Ga36": [1.21, 9.02, 5.5], "Ga37": [2.54, 0.39, 7.67], "Ga38": [9.53, 0.44, 0.38], "Ga40": [4.41, 1.07, 1.81], "O43": [7.54, 3.3, 7.73], "O44": [4.21, 2.83, 1.4], "O45": [7.33, 7.32, 4.14], "O46": [9.04, 5.4, 7.76], "O47": [2.57, 10.3, 5.81], "O48": [5.66, 9.59, 5.39], "O49": [7.92, 4.78, 5.03], "O51": [6.88, 0.21, 8.58], "O52": [4.72, 4.03, 7.36], "O53": [0.33, 1.11, 10.59], "O57": [3.21, 0.67, 11.04], "O58": [6.64, 3.77, 2.04], "O60": [1.37, 1.76, 7.34], "O62": [0.75, 1.59, 4.54], "O64": [10.76, 10.02, 6.25], "O65": [3.1, 4.46, 3.1], "O66": [6.01, 1.02, 3.07], "O67": [9.73, 7.71, 2.59], "O68": [3.46, 0.18, 3.18], "O69": [5.38, 8.74, 9.78], "O70": [8.14, 9.81, 3.86], "O72": [8.3, 1.67, 1.09], "O73": [4.79, 8.84, 1.78], "O75": [4.33, 6.35, 0.2], "O77": [5.76, 0.86, 0.44], "O79": [10.18, 8.07, 8.24], "O81": [7.57, 9.67, 1.44], "O83": [9.02, 0.87, 6.97], "O84": [5.13, 6.0, 3.09], "O85": [3.91, 1.88, 5.02], "O86": [10.1, 9.2, 0.21], "O88": [1.67, 9.36, 1.24], "O90": [4.12, 1.01, 8.45], "O91": [1.16, 9.16, 3.7], "O94": [5.59, 4.04, 4.45], "O95": [6.23, 1.66, 5.98], "O96": [3.51, 8.06, 4.29], "O97": [8.93, 5.07, 2.57], "O98": [2.61, 7.07, 2.15], "O99": [8.73, 2.15, 3.71], "O100": [10.33, 3.26, 6.32], "O102": [1.8, 9.75, 8.81], "O103": [5.6, 2.97, 9.86], "S105": [8.04, 9.96, 9.29]}}, {"charge": "+1", "unpaired_electrons": 1, "carriers": "on or beside the defect", "formation_energy_in_r2scan_ev": 2.55, "correction_included_in_hse06_ev": 0.29, "bonds_of_the_added_S": "Ga at 2.22, Ga at 2.36 Å", "atoms_with_most_spin": [{"atom": "S105", "spin": 0.66}, {"atom": "O53", "spin": 0.17, "from_the_added_atom_angstrom": 2.8, "bonds": "Ga at 1.92, Ga at 1.95, Ga at 1.97 Å"}], "other_minima": [{"uncorrected_energy_over_this_in_hse06_ev": 0.08, "unpaired_electrons": 1}], "unpaired_electrons_tried_in_either_method": [1], "starts": {"HSE06": 2, "r²SCAN": 12}, "largest_force_ev_per_angstrom": 0.021, "relaxed_positions_of_atoms_that_moved_over_0.15_angstrom": {"Ga1": [9.54, 9.45, 7.64], "Ga4": [6.9, 9.85, 10.08], "Ga7": [3.63, 6.28, 3.79], "Ga10": [4.71, 8.25, 5.98], "Ga15": [6.62, 6.35, 4.72], "Ga17": [10.25, 1.15, 6.04], "Ga23": [0.56, 3.34, 7.76], "Ga24": [3.27, 5.19, 7.12], "Ga25": [7.81, 9.24, 5.09], "Ga29": [7.83, 0.91, 2.65], "Ga33": [8.17, 8.45, 2.1], "Ga38": [9.73, 0.32, 0.46], "O43": [7.2, 2.95, 7.5], "O45": [7.98, 7.48, 4.16], "O51": [6.57, -0.01, 8.44], "O60": [0.86, 1.6, 7.42], "O62": [0.5, 1.47, 4.53], "O64": [10.53, 9.85, 6.15], "O66": [6.01, 1.02, 2.93], "O70": [7.94, 9.84, 3.3], "O72": [8.47, 1.69, 1.06], "O74": [5.63, 6.71, 6.16], "O77": [6.18, 0.8, 0.29], "O81": [8.24, 9.53, 0.5], "O82": [1.41, 4.83, 7.19], "O83": [8.37, 0.48, 6.02], "O95": [5.54, 1.39, 5.88], "O98": [2.91, 7.17, 2.23], "O99": [8.64, 2.32, 3.64], "O100": [9.94, 2.99, 6.42], "S105": [9.17, 11.3, 8.83]}}, {"charge": "0", "unpaired_electrons": 0, "lowest_of_the_charges_tried_at_fermi_levels": "above 1.90 eV", "formation_energy_in_r2scan_ev": 2.81, "bonds_of_the_added_S": "Ga at 2.17, Ga at 2.25, Ga at 2.38 Å", "unpaired_electrons_tried_in_either_method": [0], "starts": {"HSE06": 1, "r²SCAN": 10}, "largest_force_ev_per_angstrom": 0.018, "relaxed_positions_of_atoms_that_moved_over_0.15_angstrom": {"Ga1": [9.52, 9.4, 7.69], "Ga12": [6.88, 1.13, 7.04], "Ga15": [6.6, 6.3, 4.7], "Ga17": [10.21, 1.12, 6.07], "Ga23": [0.55, 3.31, 7.79], "Ga24": [3.26, 5.17, 7.13], "Ga25": [7.81, 9.27, 5.17], "Ga38": [9.88, 0.47, 0.39], "Ga39": [1.1, 3.17, 0.08], "O43": [7.18, 2.95, 7.5], "O45": [7.96, 7.42, 4.14], "O53": [0.75, 1.16, 10.78], "O60": [0.78, 1.55, 7.47], "O64": [10.5, 9.81, 6.2], "O72": [8.54, 1.79, 0.99], "O74": [5.6, 6.7, 6.12], "O79": [10.05, 7.78, 8.41], "O81": [7.99, 9.74, 0.88], "O82": [1.4, 4.8, 7.19], "O83": [8.36, 0.48, 6.1], "O88": [1.95, 9.65, 1.55], "O95": [5.54, 1.39, 5.8], "O98": [2.86, 7.15, 2.26], "O100": [9.93, 2.98, 6.43], "S105": [8.89, 11.04, 8.96]}}, {"charge": "−1", "unpaired_electrons": 1, "carriers": "some spread over the cell", "bonds_of_the_added_S": "Ga at 2.18, Ga at 2.25, Ga at 2.39 Å", "atoms_with_most_spin": [{"atom": "Ga2", "spin": 0.02, "from_the_added_atom_angstrom": 4.6, "bonds": "O at 1.81, O at 1.82, O at 1.84, O at 1.87 Å"}], "unpaired_electrons_tried_in_either_method": [1], "starts": {"HSE06": 3, "r²SCAN": 9}, "largest_force_ev_per_angstrom": 0.011, "relaxed_positions_of_atoms_that_moved_over_0.15_angstrom": {"Ga1": [9.52, 9.4, 7.69], "Ga12": [6.88, 1.13, 7.05], "Ga15": [6.6, 6.3, 4.7], "Ga17": [10.2, 1.12, 6.07], "Ga23": [0.55, 3.31, 7.79], "Ga24": [3.27, 5.17, 7.13], "Ga25": [7.81, 9.26, 5.17], "Ga38": [9.88, 0.47, 0.39], "Ga39": [1.11, 3.17, 0.08], "O43": [7.18, 2.94, 7.51], "O45": [7.96, 7.42, 4.14], "O53": [0.76, 1.16, 10.77], "O60": [0.79, 1.55, 7.48], "O64": [10.5, 9.81, 6.19], "O72": [8.54, 1.79, 0.98], "O74": [5.59, 6.7, 6.13], "O79": [10.05, 7.77, 8.41], "O81": [8.0, 9.74, 0.87], "O82": [1.4, 4.81, 7.21], "O83": [8.35, 0.48, 6.09], "O88": [1.95, 9.64, 1.54], "O95": [5.53, 1.38, 5.8], "O98": [2.85, 7.15, 2.27], "O100": [9.94, 2.98, 6.42], "S105": [8.9, 11.05, 8.96]}}]}